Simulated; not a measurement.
{"formula": "PtAuTe4", "space_group": "C2/m", "property": "optical response and colour of a metal", "method": {"name": "r²SCAN+rVV10", "program": "dft", "known_error": "In our tests on 21 metals, its reflectance near 633 nm missed the measured one by 4 percentage points in the median, but by 19 to 28 in copper, TiN and AuAl₂, and in an earlier test by 38 in VN."}, "notes": ["The spectrum is that of independent particles, without local fields or spin–orbit coupling. The free electrons' damping isn't calculated, but taken as 0.1 eV. The transitions between bands are smeared by 0.1 eV, and their lifetimes, which would smooth peaks and dips, are left out.", "A reflectance is a flat surface's at normal incidence, and the colour is that of its mirror reflection in daylight. They and ε are means over polarisations. The film is free-standing and has that mean ε, and the sunlight is AM1.5G. The sphere is far smaller than the wavelength, and a value for a range is a mean over photon energy.", "The lowest plasmon is taken as the first energy at which ε₁ rises through zero with an ε₂ under 2, or under 5 if that zero is sharp. The strongest peak of energy loss can lie far higher. Over 8 eV ε₁ often grazes zero, so the plasmon can be many eV wide, and another zero could have counted. Its energy hasn't been tested against measurement."], "values": {"unscreened_plasma_energy_of_free_electrons_eV": 4.79, "least_unscreened_plasma_energy_over_polarisations_eV": 3.45, "polarisation_of_plasmon_and_onset": "in the direction in which the crystal conducts best", "lowest_plasmon_eV": 18.1, "interband_onset_eV": null, "reflectance_percent": {"450 nm": 66, "550 nm": 74, "633 nm": 76, "650 nm": 76}, "permittivity_at_633_nm": {"ε1": -22, "ε2": 24}, "interband_ε2": {"0.5 eV": 94, "0.75 eV": 78, "1 eV": 59, "1.25 eV": 51, "1.5 eV": 38, "2 eV": 22, "3 eV": 8.1, "5 eV": 5.0}, "plasmonic_quality_−ε1/ε2_at_633_nm": 0.91, "colour_CIELAB": {"L*": 89, "a*": -1, "b*": 6, "C*": 6}, "sunlight_absorbed_by_an_opaque_piece_percent": 28, "daylight_through_a_10_nm_film_percent": 21, "width_of_hyperbolic_range_eV": 0.0, "absorption_of_a_small_sphere_in_water_um2_per_um3": {"400 to 700 nm": 17, "700 to 1350 nm": 2.8}, "mean_interband_ε2_from_800_to_2500_nm": 62}, "structure": {"cell": {"a": 12.623, "b": 4.083, "c": 7.145, "beta": 123.81}, "sites": [["Pt", "2a", 0, 0, 0], ["Au", "2d", 0, 0.5, 0.5], ["Te", "4i", 0.1455, 0, 0.8308], ["Te", "4i", 0.3725, 0, 0.709]], "relaxed_in": "r²SCAN+rVV10", "starting_structure": "a calculated one from the Alexandria database"}, "ground_state": {"method": "r²SCAN+rVV10", "program": "dft", "energy_above_hull_meV_per_atom": 9, "magnetic_order": "none"}, "notes_on_the_results": {"notes": ["The free electrons' plasma energy is 4.79 eV (5.6 at 54° from c, 5.0 along b and 3.4 at 20° from a). The plasmon is given for light polarised in the direction in which the crystal conducts best. That polarisation's ε₁ first rises through zero at 7.88 eV, but with an ε₂ of 3.1 that is too damped to count as a plasmon. With such a loss a zero counts only if its width is under a fifth of its energy, and this one's width is 4.53 eV. The lowest zero that is sharp, or has little loss, is the plasmon at 18.10 eV.", "Up to 8 eV, the mean ε₂ of the transitions between bands has a local peak of 96 at 0.5 eV. For light polarised in the direction in which the crystal conducts best, the ε₂ of the transitions between bands is already over 1 at 0.3 eV, the lowest energy that is looked at, so no onset is given. A clear window, in which it stays under 1 just above the plasmon, is looked for only where the plasmon lies under 5 eV.", "At 633 nm, depending on the polarisation, the reflectance runs from 74 to 78%, a contrast of 4 points.", "The absorption of a small sphere of it in water has no strong, clear peak between 0.5 and 5 eV, but rises to 96 μm² per μm³ by 5 eV. The sphere's plasmon needs ε₁ near −3.5 and a small ε₂.", "From 5.96 eV to 6.60 eV, ε₁ is negative for one polarisation and positive for another, and that is the widest of several such stretches. But to count as hyperbolic it has to be larger in size than ε₂ in both, and no such range is 0.05 eV wide. Within that stretch it comes nearest at 6.20 eV, where ε is −1.2 + 3.6i at 55° from a and 0.11 + 4.6i along b."]}, "run_times": {"this_property": ["r²SCAN+rVV10 single point with independent-particle optics (6 atoms, 432 k-points, 216-point k-mesh for the optics, 100 bands, k·p interpolation between the k-points): 87 s on 4 vCPUs (AMD EPYC)."]}}